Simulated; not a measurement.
{"material": "amorphous Ti₀.₆Be₀.₄O₁.₆ on monolayer WS₂", "family": "amorphous insulators on monolayer channels", "design": {"channel": "WS2", "host": "Ti", "guest": "Be", "share": 0.4, "nitrogen": 0}, "what": "one periodic stack of amorphous Ti₀.₆Be₀.₄O₁.₆ and monolayer WS₂, with two interfaces", "formula": "Be20Ti30W12H8O84S24", "method": "A stack is periodic, with one perfect trigonal prismatic sheet of 12 formula units between the two faces of a film of the insulator. The film was melted and quenched alone by the learned potential PET-MAD, with every mass set to 25 u, and four hydrogens on each face, which extra anions balance (two H₂O in an oxide). Restraints kept it within 21 Å, the anions apart, and each hydrogen on an anion near its face. That potential, with D3's dispersion, laid the sheet on the film and set the stack's height. Then r²SCAN+rVV10 relaxed its atoms for up to about eight steps at Γ, and r²SCAN at one other k-point lined up the sheet and the film's middle by the potentials at their atoms. The insulator's edges are medians over 6 cells of the glass alone, which PET-MAD quenched and r²SCAN relaxed. They are from PBE0 with 1/ε∞ of exact exchange, in one snapshot of PET-MAD's zero-point and 300 K vibrations. The sheet is cut from the 2H crystal, as r²SCAN+rVV10 relaxes that. Its edges are the free sheet's in HSE06, each moved as spin–orbit coupling moves r²SCAN's. The code is our DFT code, but for the crystal, the spin–orbit shifts and the glass's ε∞, which are VASP's.", "check_against_measurements": {"summary": "This method failed its check, against 20 barriers for holes by photoemission on MoS₂ and WS₂ of one or more layers. A change of insulator was 1.31 eV off (root mean square), where 0.5 was allowed and predicting no change gives 1.28. The values were 1.0 eV off, and the worst, one each of TiO₂ and ZnO, 2.5 eV. Three changes of channel on silica were 0.95 eV off, against 0.57. Six conduction edges by internal photoemission were from 0.4 eV too low to 1.4 eV too high. These figures are from before hydrogen was tethered to the anions in the melt. The channel's gap, which the barrier for electrons subtracts, is unchecked, as are the density, the permittivity and the bonds.", "properties": {}}, "caveats": ["The barriers rest on the dipoles of the film's faces, which the potential and the assumed amount of hydrogen set, and the standard errors leave that out. The potential feels no long-range field, and nothing keeps a film unpolarised. So a stack's barriers are for the film's middle, between faces whose own can differ by 2 eV. An insulator that is grown on a sheet may meet it quite differently, and its screening of the sheet's gap isn't included.", "A stack has a gap if r²SCAN gives it over 0.3 eV at its one k-point. The others are averaged in, and the mean is unsound if they are the majority.", "By our own rule, a cell is partly crystallised if its cations' strongest Bragg peak is over half a perfect crystal's. Glassy ones have 0.15 to 0.4 of it, and some lie between.", "The hybrid's gaps of these glasses can miss those of real films by about 2 eV either way. Silica's is 9.9 eV against a measured 8.9 (Afanas'ev and Stesmans, 2000).", "The quick quench leaves defects in some films, such as molecules of water, or silicon with under four anions."], "this_stack": {"electron_barrier_ev": 0.668, "hole_barrier_ev": 2.294, "r2scan_gap_at_one_k_point_ev": 1.98}, "mean_of_all_stacks": {"electron_barrier_ev": 0.59, "hole_barrier_ev": 2.372, "percent_with_a_gap": 100.0}, "partly_crystallised": false, "strongest_bragg_peak_of_the_cations": 0.172, "closest_pair_across_without_hydrogen": {"atoms": "S–O", "angstrom": 2.86}, "hydrogens_on_no_anion": 0, "oxygens_with_two_or_more_hydrogens": 1, "quench_ps": 14.7, "structure_from_learned_potential": {"lattice_angstrom": [[10.97, 0.0, 0.0], [-5.485, 9.5, 0.0], [0.0, 0.0, 22.513]], "sites_fractional": [["W", 0.1591, 0.6899, 0.0732], ["S", 0.8247, 0.3556, 0.004], ["S", 0.8275, 0.3561, 0.142], ["W", 0.326, 0.0233, 0.0735], ["S", 0.9914, 0.6899, 0.004], ["S", 0.9924, 0.6897, 0.1429], ["W", 0.1594, 0.19, 0.0733], ["S", 0.8263, 0.8574, 0.0056], ["S", 0.8267, 0.8572, 0.1434], ["W", 0.3258, 0.5237, 0.0732], ["S", 0.9918, 0.1884, 0.0039], ["S", 0.9933, 0.1906, 0.1427], ["W", 0.492, 0.8557, 0.0735], ["S", 0.159, 0.5237, 0.0036], ["S", 0.1591, 0.5234, 0.1425], ["W", 0.4926, 0.3558, 0.0742], ["S", 0.1587, 0.0227, 0.004], ["S", 0.1591, 0.0237, 0.1429], ["W", 0.6594, 0.6899, 0.0744], ["S", 0.3268, 0.3567, 0.0041], ["S", 0.3256, 0.3581, 0.1422], ["W", 0.8258, 0.0233, 0.0742], ["S", 0.4938, 0.69, 0.0044], ["S", 0.4918, 0.6896, 0.1429], ["W", 0.6581, 0.1895, 0.0739], ["S", 0.3266, 0.8567, 0.0039], ["S", 0.3262, 0.8566, 0.1427], ["W", 0.8257, 0.523, 0.0735], ["S", 0.4928, 0.1901, 0.0041], ["S", 0.4921, 0.189, 0.1434], ["W", 0.9927, 0.8563, 0.0738], ["S", 0.6584, 0.5228, 0.0052], ["S", 0.6598, 0.5235, 0.1435], ["W", 0.9935, 0.3564, 0.0729], ["S", 0.6592, 0.0242, 0.0052], ["S", 0.6574, 0.0219, 0.1425], ["O", 0.0282, 0.4272, 0.7492], ["O", 0.6522, 0.4168, 0.8653], ["O", 0.8123, 0.5346, 0.6505], ["O", 0.6654, 0.7792, 0.5213], ["O", 0.9603, 0.2484, 0.4383], ["Be", 0.985, 0.6207, 0.6525], ["O", 0.5329, 0.4799, 0.7017], ["O", 0.1516, 0.0178, 0.3251], ["O", 0.1733, 0.6401, 0.8147], ["O", 0.2314, 0.0246, 0.538], ["Ti", 0.7498, 0.9777, 0.3023], ["Be", 0.6652, 0.9737, 0.7184], ["Be", 0.0058, 0.2323, 0.3672], ["Ti", 0.8308, 0.6196, 0.8466], ["Ti", 0.0274, 0.4341, 0.8317], ["Ti", 0.356, 0.4542, 0.7001], ["O", 0.6952, 0.3105, 0.7608], ["Be", 0.554, 0.7263, 0.2988], ["O", 0.2467, 0.8196, 0.2891], ["Ti", 0.3587, 0.6206, 0.8303], ["O", 0.2945, 0.2286, 0.2659], ["O", 0.7821, 0.6054, 0.7658], ["Ti", 0.2724, 0.1991, 0.501], ["O", 0.1829, 0.3121, 0.36], ["O", 0.41, 0.0137, 0.4654], ["O", 0.1295, 0.222, 0.5151], ["Ti", 0.1598, 0.6286, 0.7268], ["Be", 0.1997, 0.6374, 0.5122], ["Be", 0.8072, 0.5023, 0.5025], ["O", 0.2872, 0.8701, 0.7612], ["Ti", 0.8481, 0.796, 0.5001], ["Ti", 0.6054, 0.9546, 0.8522], ["Ti", 0.795, 0.236, 0.5874], ["O", 0.9544, 0.9363, 0.555], ["O", 0.0172, 0.7615, 0.6175], ["O", 0.9938, 0.7816, 0.8202], ["O", 0.7986, 0.137, 0.2552], ["O", 0.6506, 0.8359, 0.2524], ["O", 0.3903, 0.0868, 0.3528], ["Ti", 0.7239, 0.2962, 0.8403], ["Be", 0.1237, 0.9257, 0.8312], ["O", 0.8051, 0.2483, 0.671], ["Ti", 0.0101, 0.4521, 0.4221], ["Be", 0.6519, 0.7346, 0.8861], ["O", 0.6517, 0.0526, 0.3431], ["O", 0.5666, 0.0377, 0.7045], ["O", 0.0622, 0.5292, 0.6419], ["O", 0.6458, 0.2678, 0.3616], ["O", 0.2095, 0.8343, 0.3878], ["Ti", 0.131, 0.4492, 0.5904], ["Be", 0.9432, 0.751, 0.752], ["O", 0.2285, 0.4028, 0.6402], ["O", 0.9967, 0.6167, 0.3354], ["Ti", 0.9348, 0.1291, 0.499], ["O", 0.4478, 0.569, 0.4228], ["O", 0.7592, 0.7373, 0.6316], ["O", 0.9021, 0.5264, 0.443], ["Be", 0.3799, 0.7191, 0.6101], ["O", 0.9038, 0.4934, 0.8598], ["O", 0.5701, 0.159, 0.5615], ["Ti", 0.4439, 0.1819, 0.6075], ["O", 0.9319, 0.0729, 0.3424], ["O", 0.8806, 0.2622, 0.8415], ["O", 0.9705, 0.2705, 0.5742], ["O", 0.6333, 0.8052, 0.3582], ["Be", 0.2643, 0.2197, 0.8039], ["Ti", 0.1013, 0.9476, 0.6], ["O", 0.879, 0.9739, 0.4512], ["O", 0.1162, 0.0831, 0.6507], ["Ti", 0.8888, 0.655, 0.3791], ["O", 0.2807, 0.6166, 0.562], ["Be", 0.6218, 0.3775, 0.322], ["O", 0.5092, 0.6261, 0.8564], ["O", 0.5695, 0.2705, 0.6673], ["O", 0.1518, 0.0623, 0.8003], ["O", 0.802, 0.375, 0.5423], ["Be", 0.6552, 0.2779, 0.5034], ["Be", 0.8402, 0.6648, 0.6064], ["O", 0.6762, 0.8815, 0.901], ["O", 0.9376, 0.3307, 0.3446], ["O", 0.2318, 0.9063, 0.8699], ["O", 0.9638, 0.1643, 0.7289], ["O", 0.3047, 0.7441, 0.6677], ["O", 0.4124, 0.8096, 0.8498], ["O", 0.8933, 0.8066, 0.3382], ["O", 0.4743, 0.3668, 0.3411], ["O", 0.601, 0.1237, 0.8668], ["O", 0.0978, 0.4844, 0.4932], ["O", 0.3359, 0.5797, 0.7498], ["O", 0.2629, 0.2879, 0.7436], ["O", 0.1822, 0.0738, 0.4302], ["Ti", 0.3757, 0.9245, 0.6934], ["Ti", 0.2096, 0.9013, 0.4612], ["Be", 0.1618, 0.7041, 0.3423], ["O", 0.6418, 0.4049, 0.4763], ["O", 0.9329, 0.8821, 0.7243], ["Ti", 0.5507, 0.9897, 0.515], ["O", 0.6728, 0.9465, 0.7834], ["Be", 0.6559, 0.2069, 0.7025], ["Ti", 0.065, 0.0833, 0.7266], ["O", 0.7121, 0.6653, 0.437], ["Ti", 0.0005, 0.9615, 0.3788], ["Be", 0.9337, 0.282, 0.7135], ["O", 0.2025, 0.447, 0.8646], ["O", 0.7648, 0.6944, 0.8955], ["Ti", 0.5441, 0.0912, 0.3971], ["Be", 0.2488, 0.9415, 0.3315], ["O", 0.3104, 0.0122, 0.645], ["O", 0.4968, 0.8705, 0.5806], ["Ti", 0.5958, 0.7523, 0.4359], ["O", 0.7506, 0.0699, 0.5409], ["Ti", 0.3055, 0.5046, 0.3624], ["O", 0.1841, 0.7632, 0.5063], ["O", 0.4072, 0.5922, 0.2996], ["O", 0.7114, 0.5207, 0.3557], ["Be", 0.8104, 0.8479, 0.6819], ["Ti", 0.7692, 0.2464, 0.3071], ["Be", 0.2729, 0.8119, 0.8276], ["O", 0.4766, 0.6561, 0.635], ["O", 0.9878, 0.8139, 0.4423], ["O", 0.3986, 0.2899, 0.5666], ["O", 0.3345, 0.2999, 0.8604], ["Ti", 0.3041, 0.1987, 0.3614], ["O", 0.6969, 0.3549, 0.2634], ["O", 0.5371, 0.8814, 0.4513], ["O", 0.6611, 0.1682, 0.4603], ["Ti", 0.6832, 0.459, 0.7088], ["O", 0.8296, 0.6377, 0.537], ["O", 0.0315, 0.6807, 0.72], ["O", 0.3882, 0.305, 0.4387], ["O", 0.7221, 0.921, 0.6694], ["Ti", 0.6314, 0.7925, 0.604], ["Ti", 0.5708, 0.4684, 0.4182], ["O", 0.1882, 0.5762, 0.3777], ["H", 0.3258, 0.3212, 0.2495], ["H", 0.7432, 0.4242, 0.2328], ["H", 0.2012, 0.1644, 0.2514], ["H", 0.2252, 0.8054, 0.2475], ["H", 0.3146, 0.9849, 0.8863], ["H", 0.5549, 0.3962, 0.8649], ["H", 0.3165, 0.2459, 0.8962], ["H", 0.2379, 0.379, 0.8702]]}, "structure_after_r2scan": {"lattice_angstrom": [[10.97, 0.0, 0.0], [-5.485, 9.5, 0.0], [0.0, 0.0, 22.513]], "sites_fractional": [["W", 0.1516, 0.6948, 0.072], ["S", 0.8179, 0.3608, 0.0028], ["S", 0.8209, 0.3615, 0.1412], ["W", 0.3194, 0.029, 0.0725], ["S", 0.9849, 0.6949, 0.0022], ["S", 0.986, 0.6951, 0.1423], ["W", 0.1521, 0.1951, 0.0723], ["S", 0.8205, 0.8634, 0.0042], ["S", 0.8214, 0.8628, 0.1426], ["W", 0.319, 0.5295, 0.0722], ["S", 0.9855, 0.1943, 0.0023], ["S", 0.987, 0.1962, 0.1422], ["W", 0.486, 0.8615, 0.0722], ["S", 0.1523, 0.5292, 0.0021], ["S", 0.1523, 0.5289, 0.142], ["W", 0.4856, 0.3614, 0.0736], ["S", 0.1528, 0.0288, 0.0025], ["S", 0.1525, 0.0286, 0.1422], ["W", 0.6531, 0.6959, 0.0733], ["S", 0.3199, 0.3623, 0.0033], ["S", 0.3182, 0.3634, 0.1419], ["W", 0.8194, 0.029, 0.0731], ["S", 0.4864, 0.695, 0.0029], ["S", 0.4849, 0.695, 0.1422], ["W", 0.6513, 0.1945, 0.0729], ["S", 0.3196, 0.8622, 0.0028], ["S", 0.3188, 0.8613, 0.1415], ["W", 0.819, 0.5287, 0.0724], ["S", 0.4855, 0.1959, 0.0029], ["S", 0.4851, 0.194, 0.143], ["W", 0.9863, 0.8618, 0.0725], ["S", 0.6504, 0.5271, 0.0042], ["S", 0.653, 0.5289, 0.1432], ["W", 0.9868, 0.3618, 0.0719], ["S", 0.6529, 0.0299, 0.0035], ["S", 0.6505, 0.0268, 0.1421], ["O", 0.029, 0.4249, 0.7531], ["O", 0.6498, 0.4133, 0.865], ["O", 0.8127, 0.5316, 0.6527], ["O", 0.6675, 0.7807, 0.5221], ["O", 0.9608, 0.2547, 0.4321], ["Be", 0.9837, 0.6187, 0.6574], ["O", 0.5318, 0.4788, 0.7043], ["O", 0.1566, 0.0225, 0.3275], ["O", 0.1714, 0.6356, 0.8189], ["O", 0.2352, 0.0265, 0.5397], ["Ti", 0.7545, 0.9754, 0.3003], ["Be", 0.6667, 0.9728, 0.7186], ["Be", 0.0128, 0.2353, 0.363], ["Ti", 0.8272, 0.6143, 0.8484], ["Ti", 0.0253, 0.43, 0.835], ["Ti", 0.3547, 0.4504, 0.705], ["O", 0.6946, 0.3078, 0.7605], ["Be", 0.5704, 0.7187, 0.2968], ["O", 0.2431, 0.8286, 0.2881], ["Ti", 0.3569, 0.6157, 0.8332], ["O", 0.3117, 0.2309, 0.2662], ["O", 0.7797, 0.6017, 0.7674], ["Ti", 0.2685, 0.1995, 0.5024], ["O", 0.1887, 0.3079, 0.3575], ["O", 0.414, 0.011, 0.4669], ["O", 0.1224, 0.2187, 0.5147], ["Ti", 0.1618, 0.6309, 0.7303], ["Be", 0.2016, 0.6347, 0.5057], ["Be", 0.8049, 0.5024, 0.5038], ["O", 0.289, 0.8535, 0.7605], ["Ti", 0.8512, 0.8003, 0.5032], ["Ti", 0.6036, 0.9517, 0.8528], ["Ti", 0.793, 0.2376, 0.5878], ["O", 0.9571, 0.9291, 0.5599], ["O", 0.0176, 0.7562, 0.6203], ["O", 0.9904, 0.7785, 0.8225], ["O", 0.7981, 0.1299, 0.2521], ["O", 0.6629, 0.8313, 0.2509], ["O", 0.3961, 0.0885, 0.3559], ["Ti", 0.7214, 0.2915, 0.8407], ["Be", 0.1199, 0.922, 0.8333], ["O", 0.8075, 0.2485, 0.6714], ["Ti", 0.0117, 0.4711, 0.4054], ["Be", 0.6519, 0.7335, 0.8866], ["O", 0.6548, 0.0503, 0.3417], ["O", 0.5683, 0.036, 0.7037], ["O", 0.0616, 0.5266, 0.6499], ["O", 0.6586, 0.2694, 0.3631], ["O", 0.2134, 0.834, 0.3889], ["Ti", 0.1307, 0.4463, 0.5996], ["Be", 0.9388, 0.7472, 0.7548], ["O", 0.223, 0.3902, 0.6457], ["O", 0.0028, 0.607, 0.3462], ["Ti", 0.9328, 0.1432, 0.4935], ["O", 0.4536, 0.5732, 0.421], ["O", 0.7544, 0.7292, 0.6332], ["O", 0.8989, 0.5249, 0.4454], ["Be", 0.374, 0.7118, 0.6069], ["O", 0.9008, 0.4884, 0.8617], ["O", 0.5678, 0.1558, 0.562], ["Ti", 0.4409, 0.1786, 0.6076], ["O", 0.9346, 0.0713, 0.3418], ["O", 0.8754, 0.2566, 0.8415], ["O", 0.9742, 0.2907, 0.5683], ["O", 0.6413, 0.8034, 0.3568], ["Be", 0.2627, 0.2136, 0.8063], ["Ti", 0.1057, 0.9434, 0.6028], ["O", 0.8843, 0.9785, 0.4531], ["O", 0.1212, 0.0785, 0.6545], ["Ti", 0.8879, 0.6564, 0.3849], ["O", 0.2637, 0.6014, 0.5608], ["Be", 0.6299, 0.3767, 0.3246], ["O", 0.5101, 0.6235, 0.8566], ["O", 0.5683, 0.2685, 0.6672], ["O", 0.147, 0.0574, 0.8016], ["O", 0.7946, 0.3756, 0.5449], ["Be", 0.6531, 0.2766, 0.5043], ["Be", 0.8404, 0.6614, 0.6078], ["O", 0.6754, 0.8801, 0.9017], ["O", 0.9453, 0.3308, 0.335], ["O", 0.2351, 0.9068, 0.868], ["O", 0.9612, 0.1621, 0.7289], ["O", 0.303, 0.7379, 0.666], ["O", 0.4115, 0.8052, 0.8524], ["O", 0.9043, 0.8056, 0.3397], ["O", 0.4819, 0.363, 0.3449], ["O", 0.5949, 0.1191, 0.8656], ["O", 0.138, 0.5156, 0.4615], ["O", 0.3353, 0.5806, 0.7518], ["O", 0.2622, 0.287, 0.7477], ["O", 0.1854, 0.0725, 0.4322], ["Ti", 0.3784, 0.9172, 0.6923], ["Ti", 0.2139, 0.9001, 0.4627], ["Be", 0.1724, 0.7092, 0.3388], ["O", 0.6385, 0.4029, 0.4772], ["O", 0.9265, 0.8767, 0.7259], ["Ti", 0.5524, 0.9883, 0.5144], ["O", 0.6706, 0.9432, 0.7836], ["Be", 0.6556, 0.2052, 0.702], ["Ti", 0.0594, 0.077, 0.7289], ["O", 0.7183, 0.6682, 0.4378], ["Ti", 0.005, 0.9637, 0.381], ["Be", 0.9334, 0.2826, 0.7162], ["O", 0.2015, 0.4401, 0.8662], ["O", 0.7634, 0.6919, 0.8968], ["Ti", 0.5512, 0.0912, 0.3969], ["Be", 0.2537, 0.9466, 0.3337], ["O", 0.3116, 0.0064, 0.6459], ["O", 0.4926, 0.8628, 0.5788], ["Ti", 0.6014, 0.7538, 0.4339], ["O", 0.7539, 0.0744, 0.5426], ["Ti", 0.3146, 0.5045, 0.3567], ["O", 0.1845, 0.762, 0.5092], ["O", 0.4325, 0.5774, 0.2965], ["O", 0.7152, 0.5224, 0.3575], ["Be", 0.8046, 0.8406, 0.6828], ["Ti", 0.77, 0.2408, 0.3037], ["Be", 0.2728, 0.8063, 0.8295], ["O", 0.4689, 0.6465, 0.632], ["O", 0.9903, 0.8158, 0.4452], ["O", 0.3954, 0.2889, 0.5684], ["O", 0.3428, 0.2928, 0.8614], ["Ti", 0.3065, 0.2006, 0.3635], ["O", 0.6953, 0.3519, 0.2642], ["O", 0.5481, 0.8876, 0.4491], ["O", 0.6642, 0.1684, 0.462], ["Ti", 0.682, 0.4557, 0.7104], ["O", 0.8286, 0.6377, 0.5384], ["O", 0.0302, 0.6797, 0.7241], ["O", 0.3834, 0.3092, 0.4407], ["O", 0.7171, 0.9139, 0.6694], ["Ti", 0.6272, 0.7846, 0.6041], ["Ti", 0.57, 0.4683, 0.4192], ["O", 0.2096, 0.5863, 0.3541], ["H", 0.3472, 0.3284, 0.2552], ["H", 0.7355, 0.4165, 0.2316], ["H", 0.2176, 0.1748, 0.2504], ["H", 0.2384, 0.8233, 0.2457], ["H", 0.3194, 0.9873, 0.8828], ["H", 0.5508, 0.3886, 0.8633], ["H", 0.328, 0.2398, 0.8973], ["H", 0.2359, 0.3729, 0.8731]]}, "definitions": "The barrier for holes is the channel's valence edge less the insulator's, and that for electrons is the insulator's conduction edge less the channel's. By our own rule, the glass's valence edge passes over one filled level for every 20 anions, which in oxides usually puts it 0.2 to 0.7 eV under the highest, and with nitrogen can put it further. Its conduction edge passes over up to as many empty levels that are spread over fewer than ten atoms.", "run_times": ["r²SCAN and HSE06 on the channel in our DFT code, 2 runs (3 to 12 atoms): 22 to 28 s each on 16 vCPUs (AMD EPYC, Intel Xeon).", "melt, quench and vibrations of the glass with PET-MAD, 6 runs (117 atoms): 2,431 to 4,009 s each on 4 vCPUs (AMD EPYC).", "r²SCAN relaxation of the glass in our DFT code, 6 runs (117 atoms): 171 to 417 s each on 16 vCPUs (AMD EPYC).", "levels of the glass in our DFT code, once with HSE06 and twice with dielectric-dependent PBE0, 6 runs (117 atoms): 434 to 1,098 s each on 16 vCPUs (AMD EPYC, Intel Xeon).", "melt and quench of the film with PET-MAD, 16 runs (142 atoms): 2,211 to 3,028 s each on 4 vCPUs (AMD EPYC).", "relaxation of the sheet on the film with PET-MAD and D3, 16 runs (178 atoms): 366 to 1,260 s each on 4 vCPUs (AMD EPYC, Intel Xeon).", "r²SCAN+rVV10 relaxation of the stack in our DFT code, 16 runs (178 atoms): 61 to 103 s each on 16 vCPUs (AMD EPYC, Intel Xeon)."]}